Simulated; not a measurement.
{"formula": "Rb2NaTiOF5", "space_group": "I4mm", "property": "electric field gradients and quadrupole couplings", "method": {"name": "r²SCAN", "program": "dft", "known_error": "In our tests on 74 crystals, 83 quadrupole couplings of various elements lay typically 10% from the measured ones, and within 25% four times in five, though small ones can be far off."}, "notes": ["The gradients are for atoms at rest. Vzz is the tensor's principal value of largest size. A coupling is the size of eQVzz/h, for the isotope's tabulated quadrupole moment Q (Stone, IAEA, INDC(NDS)-0833, 2021). A site's number counts its element's sites in the structure's order.", "The remaining notes are on the crystal's structure and ground state.", "In a wide-gap oxide of Ti, V, Nb, Ta, Mo or W, the gap in r²SCAN is typically 0 to 15% below the measured edge of absorption, by our tests."], "values": {"sites": {"Rb": {"Vzz_1e21_V_per_m2": 2.0, "asymmetry": 0.37, "isotope": "87Rb", "quadrupole_coupling_size_MHz": 6.44, "highest_NQR_line_MHz": 3.29}, "Na": {"Vzz_1e21_V_per_m2": -0.49, "asymmetry": 0.0, "Vzz_axis": "along c (along its bonds to F and O)", "isotope": "23Na", "quadrupole_coupling_size_MHz": 1.23, "highest_NQR_line_MHz": 0.617}, "Ti": {"Vzz_1e21_V_per_m2": -7.05, "asymmetry": 0.0, "isotope": "49Ti", "quadrupole_coupling_size_MHz": 42.1, "highest_NQR_line_MHz": 9.02}, "O": {"Vzz_1e21_V_per_m2": -2.4, "asymmetry": 0.0, "isotope": "17O", "quadrupole_coupling_size_MHz": 1.48, "highest_NQR_line_MHz": 0.445}, "F1": {"Vzz_1e21_V_per_m2": 3.28, "asymmetry": 0.0}, "F2": {"Vzz_1e21_V_per_m2": 5.0, "asymmetry": 0.53}}}, "structure": {"cell": {"a": 5.98, "c": 8.484}, "sites": [["Rb", "4b", 0, 0.5, 0], ["Na", "2a", 0, 0, 0.247], ["Ti", "2a", 0, 0, 0.7659], ["O", "2a", 0, 0, 0.9657], ["F", "2a", 0, 0, 0.5166], ["F", "8c", 0.2284, 0.2284, 0.7417]], "relaxed_in": "r²SCAN", "starting_structure": "a calculated one from the Open Quantum Materials Database"}, "ground_state": {"method": "r²SCAN", "program": "dft", "energy_above_hull_meV_per_atom": 0, "magnetic_order": "none"}, "run_times": {"this_property": ["r²SCAN single point with electric field gradients (10 atoms, 245 k-points): 10 s on 4 vCPUs (Intel Xeon)."]}}